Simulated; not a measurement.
{"material": "amorphous SiO₂/largely crystalline HfO₂ with an oxide layer of 75% Al and 25% Hg", "family": "dipole layers between amorphous silica and largely crystalline hafnia", "design": {"dopant": "Al", "codopant": "Hg", "share": 25}, "added_cations_1e14_per_cm2": {"Al": 5.44, "Hg": 1.81}, "method": "Learned potentials made this structure. NEP89 quenched the two films, and PET-MAD relaxed them, and then, with every mass set to 25 u, melted the middle of the stack at 5000 K, held it at 3200 K for 4.5 ps, cooled it to 1400 K in 9 ps and then to 100 K, and relaxed it. r²SCAN at 500 eV (PAW, Γ point, dipole correction) then relaxed it for up to 12 steps, towards 0.12 eV/Å. Atoms tagged 0 stayed where the potentials put them, and those tagged 2 moved as one body. The undoped stacks' and crystalline oxides' values were calculated beforehand in the DFT code, with the same PAW files. A threshold shift is the vacuum step of a blank, which is the same stack with a layer of HfO₂, less this stack's.", "check_against_measurements": "This method missed its check: for six elements, differences between mean shifts were 0.32 V off, where 0.25 was allowed and predicting no change gives 0.44. That supports a large change's direction, and not its size. The other quantities are unchecked. Measured with Al alone, in other stacks: +40 mV for each 10¹⁴/cm² (Suarez-Segovia et al., IEEE Electron Device Letters), and +0.12 V for 0.56 nm of its oxide (Zheng et al., IEEE Transactions on Electron Devices, 2022). No measured shift was compared for Hg.", "limits": "There is no silicon channel, gate metal or fixed charge, and the layer was put at the interface by hand. The potentials have no explicit long-range electrostatics. PET-MAD's energies favour large dipoles more than r²SCAN's do, so it probably exaggerates differences between layers. The slab's free faces can set its gap. The melt's height is fixed by an assumed volume for each oxide, which the added thickness mostly repeats.", "note": "This is one small glass. Its step scatters from glass to glass by 0.6 to 1.2 V, depending on the layer, so only the mean of many is a prediction. A state's shares are as the DFT code divides it among the atoms, and another division would give other shares.", "zero_of_the_shifts": "The blank only adds HfO₂ to HfO₂, which should shift nothing, yet its vacuum step lies 0.26 ± 0.05 V from that of the stack with no layer, for an unknown cause. So the zero of these shifts is unsure by about that much, and those from the blank were mostly more negative than the measured ones.", "threshold_shift_of_all_cells_V": {"mean": -0.363, "standard_error": 0.088, "cells": 101, "mean_from_the_stack_with_no_layer": -0.082}, "left_out_of_the_mean_because": "the gap was under 0.2 eV", "r2SCAN": {"vacuum_step_hafnia_less_silica_eV": -1.022, "slab_gap_eV": 0.014, "highest_filled_state_shares": {"O": 0.93, "Si": 0.0, "Hf": 0.04, "Al": 0.0, "Hg": 0.02}, "lowest_empty_state_shares": {"O": 0.58, "Si": 0.02, "Hf": 0.01, "Al": 0.01, "Hg": 0.38}, "threshold_shift_V": -0.44, "largest_force_left_eV_per_angstrom": 0.078, "dopants": {"Al": {"effective_coordination_number": 4.09, "oxygen_bond_angstrom": 1.789, "share_of_its_oxygens_on_Si": 0.5, "share_of_its_oxygens_on_Hf": 0.59}, "Hg": {"effective_coordination_number": 3.65, "oxygen_bond_angstrom": 2.442, "share_of_its_oxygens_on_Si": 0.88, "share_of_its_oxygens_on_Hf": 0.12}}, "Si_O_Si_bridges": 40, "oxygens_on_one_Si": 16, "O_O_bonds": 0}, "structure_from_the_learned_potentials": {"cell_angstrom": [10.5, 10.5, 29.0], "elements": "O Si O O O O O O O O O O O Si Si Si O O Si Si O O O O Si Si O Si Si O Si O Si O O O O Si O Si Si O O O Si O O O O O Si O O O O O O O Si O Si O Si O O Si Si Si Si O O O Hf O O Hf Hf O O O O O O O O O O O O Hf O O O Hf O Hf O O O O O O Hf O Hf O O Hf Hf Hf O O Hf O O O Hf Hf O O O O Hf O Hf Hf O Hf O Hf O Hf O O Hf Hf O O O Hf O O O Hf O Al O Hg Al Al O O O O Al O O O Al O O Hg Al", "tags": "0110011100010000110011011111000110010011100000101001011000011110001100111112112222211121222111121121222111221121222211221121212211222112221112121111111111111111111", "positions_angstrom": [[9.02, 7.674, 6.27], [0.078, 2.071, 15.362], [3.199, 7.697, 11.114], [6.569, 7.898, 8.88], [5.704, 0.952, 7.921], [2.492, 9.787, 12.674], [6.704, 6.379, 12.991], [2.67, 1.705, 9.861], [7.184, 9.766, 6.332], [5.627, 4.313, 5.704], [6.888, 3.154, 7.588], [1.885, 4.145, 10.886], [9.786, 10.264, 6.229], [10.114, 6.482, 6.608], [3.222, 9.884, 6.55], [6.782, 3.162, 5.96], [0.364, 3.622, 15.104], [0.142, 5.107, 12.673], [4.653, 4.762, 6.969], [9.652, 3.538, 6.244], [5.659, 5.968, 10.578], [9.593, 7.485, 13.628], [3.261, 10.345, 8.102], [5.717, 2.577, 9.971], [5.749, 5.435, 12.119], [2.009, 7.772, 10.018], [1.737, 9.413, 9.9], [10.021, 8.319, 15.003], [9.175, 4.836, 8.866], [6.327, 1.685, 5.47], [5.993, 0.391, 6.398], [6.889, 10.003, 10.319], [3.502, 8.579, 12.474], [0.166, 2.249, 6.103], [3.303, 5.57, 6.545], [10.224, 6.99, 16.026], [5.41, 5.811, 7.935], [2.508, 6.942, 6.962], [4.975, 9.191, 12.138], [5.422, 2.541, 11.562], [7.746, 8.802, 9.596], [2.224, 7.022, 8.554], [3.272, 8.268, 6.47], [9.987, 6.098, 8.2], [8.67, 9.215, 6.76], [1.891, 0.118, 5.929], [8.576, 8.026, 10.731], [4.352, 3.371, 7.806], [6.009, 1.147, 12.168], [10.084, 5.055, 5.798], [0.534, 0.724, 6.632], [9.885, 4.516, 10.288], [1.067, 7.062, 6.25], [1.233, 1.798, 11.96], [6.23, 3.84, 12.119], [8.748, 9.251, 8.382], [8.274, 3.358, 5.388], [9.363, 3.619, 7.828], [5.638, 2.512, 8.395], [3.848, 2.666, 11.885], [6.276, 10.056, 11.832], [4.307, 5.34, 12.879], [0.648, 5.19, 11.15], [4.597, 10.316, 5.83], [0.81, 0.624, 8.262], [6.348, 6.304, 9.135], [2.372, 2.615, 11.205], [3.879, 6.064, 14.28], [2.168, 0.381, 9.151], [7.698, 5.417, 9.13], [0.863, 1.008, 14.411], [0.9, 6.733, 10.69], [1.957, 10.325, 16.054], [4.264, 4.7, 17.519], [1.327, 6.378, 18.762], [2.02, 0.904, 23.179], [1.969, 10.023, 19.316], [0.033, 3.767, 20.011], [3.769, 7.303, 23.611], [3.768, 10.11, 23.551], [7.267, 10.112, 23.559], [7.27, 2.053, 23.61], [3.769, 4.861, 23.556], [8.255, 5.097, 14.764], [3.933, 3.617, 19.922], [7.343, 9.383, 20.026], [9.009, 4.907, 21.603], [6.786, 0.202, 16.43], [9.018, 7.629, 21.795], [9.018, 0.907, 23.181], [5.518, 10.155, 21.598], [3.501, 7.578, 13.781], [6.707, 5.242, 18.368], [5.657, 3.432, 18.779], [0.211, 8.871, 19.885], [2.019, 6.155, 23.183], [3.048, 0.46, 17.883], [3.707, 9.158, 19.982], [9.008, 10.156, 21.597], [10.069, 9.948, 12.42], [7.267, 4.863, 23.565], [5.518, 4.907, 21.602], [5.52, 0.906, 23.183], [5.885, 8.623, 17.846], [5.504, 9.833, 19.425], [6.324, 2.672, 16.998], [3.769, 2.051, 23.609], [0.27, 3.492, 22.083], [0.291, 2.695, 18.375], [10.438, 7.556, 18.135], [2.017, 4.903, 21.601], [8.818, 9.321, 15.341], [3.771, 8.741, 22.08], [2.02, 2.376, 21.792], [5.519, 7.628, 21.798], [2.016, 10.152, 21.596], [4.751, 1.026, 16.719], [8.706, 4.749, 19.358], [0.267, 10.111, 23.549], [0.27, 7.303, 23.609], [3.823, 10.22, 15.53], [0.522, 0.94, 19.484], [0.27, 8.74, 22.079], [7.256, 3.404, 19.987], [7.269, 3.496, 22.086], [9.134, 10.269, 19.443], [7.27, 7.305, 23.612], [3.77, 3.492, 22.083], [5.373, 1.2, 18.809], [10.099, 5.397, 14.587], [0.271, 2.052, 23.608], [9.018, 6.157, 23.186], [5.521, 2.379, 21.797], [4.194, 6.679, 18.974], [5.531, 6.542, 17.494], [5.52, 6.156, 23.187], [9.019, 2.38, 21.795], [0.268, 4.861, 23.554], [2.749, 5.264, 15.125], [2.874, 5.233, 19.15], [9.333, 3.857, 17.71], [2.019, 7.626, 21.794], [8.997, 6.613, 19.034], [7.269, 8.746, 22.083], [7.447, 9.475, 12.814], [7.501, 9.026, 16.655], [7.142, 7.351, 16.107], [9.063, 2.878, 12.158], [7.767, 1.654, 16.868], [1.065, 0.243, 12.797], [8.946, 1.862, 15.505], [5.196, 6.076, 15.305], [0.758, 1.493, 16.727], [1.344, 9.099, 17.594], [3.044, 4.0, 16.387], [8.736, 1.364, 18.315], [8.875, 9.068, 17.875], [1.888, 3.856, 17.77], [8.984, 8.587, 12.324], [0.973, 8.975, 14.926], [3.681, 2.457, 15.949], [8.435, 0.748, 13.672], [6.944, 6.276, 14.73]]}, "structure_after_r2SCAN": {"cell_angstrom": [10.5, 10.5, 29.0], "elements": "O Si O O O O O O O O O O O Si Si Si O O Si Si O O O O Si Si O Si Si O Si O Si O O O O Si O Si Si O O O Si O O O O O Si O O O O O O O Si O Si O Si O O Si Si Si Si O O O Hf O O Hf Hf O O O O O O O O O O O O Hf O O O Hf O Hf O O O O O O Hf O Hf O O Hf Hf Hf O O Hf O O O Hf Hf O O O O Hf O Hf Hf O Hf O Hf O Hf O O Hf Hf O O O Hf O O O Hf O Al O Hg Al Al O O O O Al O O O Al O O Hg Al", "tags": "0110011100010000110011011111000110010011100000101001011000011110001100111112112222211121222111121121222111221121222211221121212211222112221112121111111111111111111", "positions_angstrom": [[9.02, 7.674, 6.27], [0.383, 2.403, 15.26], [3.279, 7.814, 11.054], [6.569, 7.898, 8.88], [5.704, 0.952, 7.921], [2.67, 10.036, 12.484], [6.896, 6.482, 12.92], [2.696, 1.719, 9.844], [7.184, 9.766, 6.332], [5.627, 4.313, 5.704], [6.888, 3.154, 7.588], [1.944, 4.256, 10.797], [9.786, 10.264, 6.229], [10.114, 6.482, 6.608], [3.222, 9.884, 6.55], [6.782, 3.162, 5.96], [0.643, 3.953, 15.028], [0.178, 5.176, 12.633], [4.653, 4.762, 6.969], [9.652, 3.538, 6.244], [5.677, 6.008, 10.583], [9.845, 7.736, 13.556], [3.261, 10.345, 8.102], [5.758, 2.644, 9.966], [5.873, 5.54, 12.123], [2.05, 7.819, 9.991], [1.714, 9.436, 9.89], [10.317, 8.629, 14.885], [9.175, 4.836, 8.866], [6.327, 1.685, 5.47], [5.993, 0.391, 6.398], [6.959, 10.095, 10.265], [3.626, 8.766, 12.349], [0.166, 2.249, 6.103], [3.303, 5.57, 6.545], [10.524, 7.359, 15.953], [5.41, 5.811, 7.935], [2.508, 6.942, 6.962], [5.135, 9.279, 12.058], [5.47, 2.656, 11.551], [7.744, 8.824, 9.58], [2.224, 7.022, 8.554], [3.272, 8.268, 6.47], [9.987, 6.098, 8.2], [8.67, 9.215, 6.76], [1.891, 0.118, 5.929], [8.601, 8.112, 10.742], [4.352, 3.371, 7.806], [6.091, 1.274, 12.153], [10.084, 5.055, 5.798], [0.534, 0.724, 6.632], [9.916, 4.552, 10.29], [1.067, 7.062, 6.25], [1.232, 1.97, 11.884], [6.302, 3.929, 12.134], [8.748, 9.251, 8.382], [8.274, 3.358, 5.388], [9.363, 3.619, 7.828], [5.638, 2.512, 8.395], [3.883, 2.785, 11.838], [6.395, 10.204, 11.783], [4.456, 5.534, 12.922], [0.693, 5.27, 11.106], [4.597, 10.316, 5.83], [0.81, 0.624, 8.262], [6.348, 6.304, 9.135], [2.422, 2.724, 11.118], [4.059, 6.379, 14.253], [2.168, 0.381, 9.151], [7.698, 5.417, 9.13], [1.135, 1.324, 14.316], [0.94, 6.819, 10.706], [2.264, 10.696, 15.944], [4.588, 5.108, 17.448], [1.586, 6.782, 18.723], [2.378, 1.406, 23.054], [2.312, 10.477, 19.203], [0.379, 4.234, 19.876], [4.127, 7.804, 23.486], [4.127, 10.611, 23.427], [7.626, 10.613, 23.434], [7.629, 2.555, 23.485], [4.128, 5.362, 23.432], [8.472, 5.415, 14.802], [4.28, 4.064, 19.831], [7.694, 9.855, 19.9], [9.368, 5.409, 21.478], [7.11, 0.594, 16.285], [9.376, 8.13, 21.671], [9.377, 1.408, 23.057], [5.876, 10.657, 21.473], [3.615, 7.844, 13.702], [7.02, 5.702, 18.253], [5.992, 3.872, 18.671], [0.555, 9.333, 19.753], [2.378, 6.656, 23.059], [3.373, 0.892, 17.741], [4.053, 9.612, 19.856], [9.366, 10.657, 21.473], [10.192, 10.16, 12.377], [7.625, 5.364, 23.44], [5.876, 5.408, 21.478], [5.879, 1.407, 23.058], [6.221, 9.041, 17.758], [5.849, 10.294, 19.324], [6.635, 3.092, 16.872], [4.127, 2.552, 23.484], [0.628, 3.993, 21.959], [0.582, 3.128, 18.259], [10.762, 8.001, 18.036], [2.375, 5.404, 21.476], [9.098, 9.625, 15.245], [4.129, 9.242, 21.956], [2.378, 2.878, 21.667], [5.878, 8.129, 21.673], [2.375, 10.653, 21.471], [5.049, 1.451, 16.584], [9.038, 5.22, 19.231], [0.625, 10.612, 23.424], [0.628, 7.804, 23.484], [4.124, 10.628, 15.395], [0.849, 1.38, 19.355], [0.628, 9.241, 21.955], [7.603, 3.874, 19.863], [7.628, 3.998, 21.962], [9.478, 10.725, 19.328], [7.629, 7.806, 23.487], [4.128, 3.993, 21.958], [5.697, 1.639, 18.677], [10.301, 5.705, 14.574], [0.629, 2.553, 23.484], [9.376, 6.658, 23.062], [5.88, 2.88, 21.673], [4.418, 7.107, 18.846], [5.809, 6.962, 17.391], [5.878, 6.657, 23.062], [9.378, 2.881, 21.67], [0.626, 5.362, 23.43], [2.932, 5.647, 15.143], [3.128, 5.63, 19.104], [9.659, 4.328, 17.576], [2.377, 8.127, 21.669], [9.301, 7.096, 18.93], [7.627, 9.247, 21.959], [7.607, 9.694, 12.774], [7.767, 9.384, 16.588], [7.371, 7.739, 15.963], [9.309, 3.018, 12.205], [8.055, 2.063, 16.768], [1.21, 0.407, 12.767], [9.237, 2.192, 15.371], [5.401, 6.462, 15.237], [1.067, 1.869, 16.632], [1.706, 9.489, 17.479], [3.344, 4.401, 16.345], [9.055, 1.807, 18.186], [9.194, 9.509, 17.748], [2.207, 4.264, 17.712], [9.131, 8.778, 12.244], [1.232, 9.353, 14.762], [3.989, 2.89, 15.833], [8.576, 0.858, 13.797], [7.147, 6.572, 14.656]]}, "run_times": ["melt and quench of 2 cells with the learned potential PET-MAD, 64 runs (163 atoms): 2,232 to 5,127 s each on 4 vCPUs (AMD EPYC, Intel Xeon).", "r²SCAN relaxation, 123 runs (163 atoms): 96 to 1,731 s each on 16 vCPUs (AMD EPYC, Intel Xeon).", "HSE06 single point, 3 runs (163 atoms): 412 to 767 s each on 16 vCPUs (AMD EPYC, Intel Xeon)."]}